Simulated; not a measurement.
{"property": "capture of carriers at a defect's level", "host": "wurtzite AlN", "formula": "AlN", "space_group": "P6_3mc", "defect": "B on a site of Al next to a vacancy of N", "symbol": "B_Al–v_N", "level": "(-2/-3)", "method": "Every value is calculated by DFT, and not measured, in our plane-wave PAW DFT code. Each is under its method's name: the screened hybrid HSE06; DD-r²SCAN, which is r²SCAN with a share of 1/ε∞ = 0.236 of unscreened exact exchange; the middle-range hybrid HISS; or plain r²SCAN, whose gap is too narrow. The cell has 160 sites, on r²SCAN's lattice, with one mean-value k-point and smooth cutoffs centred on 480 eV (HSE06 and HISS) and 510 eV (DD-r²SCAN and r²SCAN). Each charge's start came from a search of many sites, shapes and spins in r²SCAN and HSE06, on an earlier build. HSE06 relaxed those starts. To find two states that a downhill path joins, one charge's structure is then given the other charge and relaxed. Each method relaxed both states at those spins, and followed each along the line through the minima, with closed shells kept unpolarised. Lower electronic states were searched for at both minima's structures, and not at the other points. The points take a looser SCF tolerance than the default, which moved a test's energy by under 0.2 meV. Where the carrier leaves its orbital on the defect, the difference of the two curves is extended as a straight line. Levels have Kumagai and Oba's correction (Phys. Rev. B 89, 195205), and count from that method's own band edges. The ions beyond the cell are added, as a second vibration that a point charge displaces, to the relaxation energies, Huang–Rhys factors, light, barriers and cross-sections. Cross-sections follow Alkauskas, Yan and Van de Walle (Phys. Rev. B 90, 075202), on each method's anharmonic curves. All take HSE06's electron–phonon coupling with the bands within 26 meV of the edge, uncorrected for the cell's charge, and a point charge's Sommerfeld factor at HSE06's harmonic mean mass. That analysis is by our own code. There is no spin–orbit coupling, dispersion term, vibrational entropy or narrowing of the gap by vibrations.", "lab_check": {"result": "This kind missed most of the marks that were set before it was compared with measurements. Only its levels passed. The figures are HSE06's, mostly for Si, Ge and GaN, and no gate oxide or silicon nitride was checked.", "levels": "Passed in HSE06 and DD-r²SCAN, and missed in the other two. 55 of 57 were found, and missed by 0.13 eV on average (10% of the gap), and by up to 0.67. DD-r²SCAN's missed by 0.13, HISS's by 0.18 and r²SCAN's by 0.28. Differences within a host missed by 0.14 eV, which is 90% of their mean size, though those over 0.2 eV had the right sign in 93% of pairs. The only three in oxides (Ga₂O₃ and ZnO) were all about 0.4 eV too shallow (34 to 71% of their depth). HSE06's gaps of GaN and AlN are 8% too narrow, and the other hybrids' 5 to 16% too wide. Oxides' gaps may be further off.", "relaxation_energies": "Missed. 20 were too large by 0.17 eV on average (53% of the measured mean), as an offset and not a factor, and the other hybrids' were larger still. In GaN about 0.07 eV of that comes from how the measured ones are defined. Changes within a host were good to 28%, and those over 0.1 eV had the right sign in 96% of pairs. Ten phonon energies were 37% too low, largely as they leave out the ions beyond the cell.", "light": "Missed. All 16 energies were too low, by 0.45 eV on average (17%; DD-r²SCAN's missed by 12% and HISS's by 11%) and by up to 1.3 in ZnO, though changes over 0.2 eV within a host all had the right sign. Ten widths in GaN were within 11% on average, but their order was unreliable.", "cross_sections": "Missed badly. 30 of 44 got a value. The 16 that release under three times their relaxation energy were off by a median factor of 10, and by up to 10⁵. The other 14 were off by a median factor of about 6,000, and by up to 10¹⁰ or more, nearly all too low, as were all 7 at attractive centres.", "barriers": "Missed. The cross-sections' own had a value for only 11, which missed by 0.02 eV on average, or as much as their size. Of the 16 classical barriers on the curves, 8 were under 0.1 eV, and the rest were 0.12 to 2.3 eV. So a high barrier or a small cross-section here doesn't show that the real capture is slow."}, "known_error": "A random sample, of 69 levels of 25 defects, was repeated in HSE06 in a cell about twice as large, at one k-point. In gaps over 2 eV the levels moved by 0.3% of the gap on average, the relaxation energies by 1.5% of their mean and the barriers by 5% of theirs. In narrower gaps those were 1.3%, 7% and 27%, the last mostly in a few cases. Cross-sections typically moved under twofold, but at worst by over 10⁵ (in Ge). By the later, fuller set of those repeats, about one in nine distances between the minima, and one in seven Huang–Rhys factors, moved by 10% or more. Searching 26 crossings in all coordinates changed their barriers by about 20% of their mean, and lowered 5 by over 0.1 eV. In a small cell, VASP's HSE06 repeated 172 sums of the two relaxation energies to 0.3% of their mean in the wider gaps, and to 0.5% in the narrower. In one more it ended in another electronic state, and was 55% higher. A barrier that rests on an extended curve is rough. Searching 61 defects again, with three times the random moves, found a lower state at 7 of their 183 stable charges (4%).", "definitions": "Q is the mass-weighted distance along the straight line from the higher charge's minimum (x = 0) to the lower's (x = 1). A charge's relaxation energy is its energy at the other's structure above its own minimum. Its phonon energy is from the cell's curvature along Q about that minimum, and its Huang–Rhys factor counts the phonons in its relaxation. A barrier on the curves is the least classical energy at which the two states meet, with the carrier at its band's edge. Tunnelling or a crossing off the line can make a real activation energy far lower, and a repulsive centre's field adds to it. Marcus's is (released − λ)²/4λ, for the mean relaxation energy λ, where the two are within twofold. A capture is inverted if it releases more than the final charge's relaxation energy. Light's energies are vertical ones, between the level and that band's edge. They're given where they lie in the gap and both charges keep the carrier on the defect, and don't show that it glows. A width is at half height, for a Gaussian. It takes one vibration along the line for all those in the cell, and so is narrower than they would give wherever soft and stiff ones both take part. A cross-section is for direct capture by many phonons alone, into one final structure, and is the coefficient over √(3kT/m), with the density-of-states mass. It leaves out capture through excited or hydrogen-like states, other vibrations, Auger capture and light, so a real one can be far larger. The carrier is taken to be in its band, though many oxides trap holes by themselves. A host's atom between the sites, with an empty site beside it, has sometimes just swung aside by about 1 Å, with its bonds whole. A small v is a vacancy.", "notes_with_values_in_HSE06_unless_they_name_another_method": ["Some of these results are doubtful; see the notes after them."], "band_gap_eV": {"HSE06": 5.59, "DD-r²SCAN": 6.65, "HISS": 6.62, "r²SCAN": 4.91}, "level_above_valence_band_eV": {"HSE06": 4.96, "DD-r²SCAN": 5.58, "HISS": 5.54, "r²SCAN": 4.47}, "distance_between_the_minima_u½Å": {"HSE06": 1.98, "DD-r²SCAN": 1.89, "HISS": 1.84, "r²SCAN": 1.97}, "longest_move_of_an_atom_Å": {"HSE06": 0.27, "DD-r²SCAN": 0.26, "HISS": 0.24, "r²SCAN": 0.29}, "part_of_each_relaxation_energy_from_ions_beyond_the_cell_eV": 0.2, "states": [{"charge": -2, "net_spin_μB": 1, "structure_in_HSE06": "One B lies between the sites, with 1 N at 1.42 Å and 2 Al at 2.18 to 2.24 Å. A 4-fold site of Al is empty, 1.13 Å from the B. A 4-fold site of N is empty, 1.75 Å from the B. The two empty sites are 1.89 Å apart.", "relaxation_energy_eV": {"HSE06": 0.91, "DD-r²SCAN": 0.96, "HISS": 0.99, "r²SCAN": 0.9}, "phonon_energy_meV": {"HSE06": 39, "DD-r²SCAN": 42, "HISS": 44, "r²SCAN": 38}, "Huang_Rhys_factor": {"HSE06": 20.0, "DD-r²SCAN": 20.0, "HISS": 20.0, "r²SCAN": 20.0}}, {"charge": -3, "net_spin_μB": 0, "structure_in_HSE06": "One B lies between the sites, with 1 N at 1.50 Å and 4 Al at 2.08 to 2.38 Å. A 4-fold site of Al is empty, 1.31 Å from the B. A 4-fold site of N is empty, 1.62 Å from the B. The two empty sites are 1.89 Å apart.", "relaxation_energy_eV": {"HSE06": 0.93, "DD-r²SCAN": 0.97, "HISS": 0.99, "r²SCAN": 0.94}, "phonon_energy_meV": {"HSE06": 42, "DD-r²SCAN": 45, "HISS": 47, "r²SCAN": 43}, "Huang_Rhys_factor": {"HSE06": 19.0, "DD-r²SCAN": 19.0, "HISS": 19.0, "r²SCAN": 19.0}}], "electron_capture": {"reaction": "B_Al–v_N(-2) + e⁻ → B_Al–v_N(-3)", "centre": "repulsive", "energy_released_eV": {"HSE06": 0.63, "DD-r²SCAN": 1.07, "HISS": 1.07, "r²SCAN": 0.44}, "barrier_on_the_curves_eV": {"HSE06": 0.02, "DD-r²SCAN": 0.0, "HISS": 0.0, "r²SCAN": 0.07}, "Marcus's_barrier_eV": {"HSE06": 0.02, "DD-r²SCAN": 0.0, "HISS": 0.0, "r²SCAN": 0.06}, "emitted_light_eV": {"DD-r²SCAN": 0.09, "HISS": 0.08}, "absorbed_light_that_frees_the_carrier_eV": {"HSE06": 1.55, "DD-r²SCAN": 2.03, "HISS": 2.06, "r²SCAN": 1.33}, "direct_multiphonon_cross_section_at_300_K_cm²": {"HSE06": 1.1e-19, "DD-r²SCAN": 2.4e-19, "HISS": 2.2e-19, "r²SCAN": 2.1e-20}, "its_range_among_the_hybrids_in_decades": 0.3, "in_HSE06": {"coupling_eV_per_u½Å": 0.021, "coupling_taken_at": "B_Al–v_N(-3)", "Sommerfeld_factor_at_300_K": 0.00012, "coefficient_at_300_K_cm³_per_s": 2.3e-12, "cross_section_cm²": {"150 K": 7e-21, "450 K": 3.7e-19}, "its_activation_energy_near_300_K_eV": 0.09}}, "hole_capture": {"reaction": "B_Al–v_N(-3) + h⁺ → B_Al–v_N(-2)", "centre": "attractive", "energy_released_eV": {"HSE06": 4.96, "DD-r²SCAN": 5.58, "HISS": 5.54, "r²SCAN": 4.47}, "barrier_rests_on_an_extended_curve_in": "HSE06, DD-r²SCAN, HISS and r²SCAN", "barrier_on_the_curves_eV": {"HSE06": "over 2.5", "DD-r²SCAN": "over 2.5", "HISS": "over 2.5", "r²SCAN": "over 2.5"}, "Marcus's_barrier_eV": {"HSE06": "over 2.5", "DD-r²SCAN": "over 2.5", "HISS": "over 2.5", "r²SCAN": "over 2.5"}, "emitted_light_eV": {"HSE06": 4.05, "DD-r²SCAN": 4.62, "HISS": 4.56, "r²SCAN": 3.57}, "its_width_at_0_K_eV": {"HSE06": 0.51, "DD-r²SCAN": 0.52, "HISS": 0.54, "r²SCAN": 0.49}, "absorbed_light_that_frees_the_carrier_eV": {"DD-r²SCAN": 6.56, "HISS": 6.54}, "doubts_on_the_cross_section": "In HSE06 the capture releases over three times its relaxation energy, where one vibration gives far too little, and other routes usually take over. An attractive centre often captures much faster through its hydrogen-like states.", "direct_multiphonon_cross_section_at_300_K_cm²": {"HSE06": "under 1e-24", "DD-r²SCAN": "under 1e-24", "HISS": "under 1e-24", "r²SCAN": "under 1e-24"}, "in_HSE06": {"coupling_eV_per_u½Å": 0.044, "coupling_taken_at": "B_Al–v_N(-2)", "Sommerfeld_factor_at_300_K": 47.0}}, "agreement_between_methods": {"the_level_lies": {"in the gap's upper half": "HSE06, DD-r²SCAN, HISS and r²SCAN"}, "the_lower_barrier_on_the_curves_is": {"the electron's": "HSE06, DD-r²SCAN, HISS and r²SCAN"}, "the_electron's_capture_is": {"not inverted": "HSE06 and r²SCAN", "inverted": "DD-r²SCAN and HISS"}, "the_hole's_capture_is": {"inverted": "HSE06, DD-r²SCAN, HISS and r²SCAN"}, "range_of_λ_among_the_hybrids_as_percent_of_its_mean": 7}, "atoms_in_HSE06": {"orbital_that_takes_the_carrier": "By Löwdin's projections at x = 0.5 and one k-point, which can make like atoms differ, it has 38% on B1 (mostly p), 9% on Al2 (mostly p), 8% on Al1 (mostly p), 6% on Al3 (mostly p), 5% on N1 (mostly p) and 5% on N4 (mostly p), and 3% on the half of the atoms that is furthest from the defect.", "bonds_and_near_distances_that_change_most_Å_from_-2_to_-3": ["B1–Al2 2.562 → 2.248", "Al5–B1 2.529 → 2.378", "Al3–B1 3.410 → 3.292", "Al1–B1 2.176 → 2.080", "N5–Al2 1.965 → 2.044", "N1–B1 1.418 → 1.496", "Al6–N6 1.967 → 2.039", "Al1–Al2 2.846 → 2.907", "Al3–Al2 2.870 → 2.922"], "shortest_distances_between_a_vacancy's_neighbours_Å": ["Al–B 2.18 → 2.08 (3.11 in the perfect crystal)", "B–Al 2.56 → 2.25 (3.07 in the perfect crystal)", "Al–Al 2.85 → 2.91 (3.07 in the perfect crystal)", "Al–Al 2.87 → 2.92 (3.07 in the perfect crystal)", "Al–Al 2.95 → 2.97 (3.11 in the perfect crystal)", "Al–B 3.41 → 3.29 (3.11 in the perfect crystal)"], "columns": "atom | place at x = 0, in Å from the defect's middle | move to x = 1, in Å | moments at x = 0 and 1, in μB | Bader charges likewise", "nearest_atoms": ["B1 | 0.02 0.75 -0.07 | 0.16 -0.06 -0.20 | 0.30 0.00 | 0.02 -0.72", "N1 | -0.77 1.91 -0.30 | 0.02 -0.05 0.01 | 0.07 0.00 | -2.52 -2.49", "Al1 | 2.06 0.11 0.33 | 0.02 0.05 0.06 | 0.10 0.00 | 2.34 2.30", "Al2 | 0.70 -0.80 -2.00 | -0.05 0.12 0.00 | 0.07 0.00 | 2.09 2.19", "Al3 | 0.80 -2.55 0.27 | -0.03 0.05 0.01 | 0.05 0.00 | 1.43 1.43", "N2 | -2.45 -0.89 -0.31 | -0.04 -0.02 -0.02 | 0.00 0.00 | -2.40 -2.41", "N3 | -0.79 0.08 2.51 | -0.01 -0.01 0.18 | 0.03 0.00 | -2.40 -2.44", "Al4 | 0.86 2.78 0.38 | -0.01 -0.07 0.01 | 0.04 0.00 | 2.48 2.48", "Al5 | -0.78 1.82 -2.22 | 0.02 -0.05 0.04 | 0.04 0.00 | 2.48 2.48", "N4 | -0.83 0.04 -2.80 | -0.07 -0.01 -0.09 | 0.05 0.00 | -2.49 -2.50", "N5 | 0.75 -2.61 -2.75 | -0.01 0.03 0.01 | -0.01 0.00 | -2.49 -2.49", "Al6 | -0.79 0.07 5.20 | 0.00 -0.01 -0.10 | 0.00 0.00 | 2.48 2.49", "N6 | -0.79 0.07 7.17 | 0.00 0.00 -0.03 | 0.00 0.00 | -2.48 -2.48"]}, "curves_in_HSE06": {"columns": "x | Q in u½Å | the cell's energy in eV above its own minimum, of B_Al–v_N(-2) | of B_Al–v_N(-3). Brackets mark a point that the curve leaves out, as one charge's electrons are changing their state there or before it, and a dash one that wasn't obtained.", "points": ["-1.98 | -3.92 | 2.597 | (4.780)", "-1.44 | -2.85 | 1.394 | (3.509)", "-0.93 | -1.84 | 0.591 | 2.385", "-0.44 | -0.87 | 0.137 | 1.433", "0.00 | 0.00 | 0.000 | 0.731", "0.25 | 0.49 | 0.044 | 0.424", "0.50 | 0.99 | 0.179 | 0.194", "0.75 | 1.48 | 0.403 | 0.050", "1.00 | 1.98 | 0.712 | 0.000", "1.42 | 2.80 | (1.187) | 0.157", "1.81 | 3.58 | – | 0.628", "2.18 | 4.30 | – | 1.434", "2.54 | 5.01 | – | 2.642"]}, "host_crystal": {"primitive_cell_Å": ["3.1071 0.0000 0.0000", "-1.5536 2.6908 0.0000", "0.0000 0.0000 4.9789"], "supercell_matrix": [[-4, 0, 0], [1, -2, 2], [2, 5, 0]], "nearest_image_Å": 12.4, "means_over_directions_in_r²SCAN": {"optical_permittivity": 4.24, "static_permittivity": 8.23, "mean_longitudinal_optical_phonon_meV": 113}, "masses_of_one_band_and_valley_in_HSE06": {"electron": {"density_of_states": 0.3, "harmonic_mean": 0.3}, "hole": {"density_of_states": 1.6, "harmonic_mean": 0.64}}}, "notes_on_the_results": {"notes_with_values_in_HSE06_unless_they_name_another_method": ["This B_Al–v_N(-2) lies 0.44 eV above the lowest that was found at that charge, and so is metastable. The level between the two charges' lowest states is at 5.40 eV from the valence band's edge.", "In B_Al–v_N(-2), B has left its site.", "B_Al–v_N(-2) is never the lowest charge (a negative U), by at least 0.09 eV: -1 and -3 are equal at 5.48 eV from the valence band's edge.", "In B_Al–v_N(-3), B has left its site.", "The search for starts, in HSE06 or r²SCAN, met a state well under its own lowest B_Al–v_N(-3), at this charge or another, in which the host had rearranged further or another defect had formed. That state wasn't taken as a start."]}, "run_times": ["HSE06 relaxation and search for lower electronic states in our DFT code, 4 runs (159 atoms): 17 to 32 s each on one H100.", "HSE06 in our DFT code: both charges' relaxations, the points of both curves, and the searches for lower electronic states (159 atoms): 113 s on one H100.", "HSE06 relaxation of the perfect supercell, and band edges in the primitive cell, in our DFT code (160 atoms): 16 s on one H200.", "HSE06 electron–phonon couplings with the band edges in our DFT code (159 atoms): 87 s on one H100.", "DD-r²SCAN in our DFT code: both charges' relaxations, the points of both curves, and the searches for lower electronic states (159 atoms): 167 s on one H100.", "DD-r²SCAN relaxation of the perfect supercell, and band edges in the primitive cell, in our DFT code (160 atoms): 17 s on one H200.", "HISS in our DFT code: both charges' relaxations, the points of both curves, and the searches for lower electronic states (159 atoms): 154 s on one H100.", "HISS relaxation of the perfect supercell, and band edges in the primitive cell, in our DFT code (160 atoms): 34 s on one H200.", "r²SCAN in our DFT code: both charges' relaxations, the points of both curves, and the searches for lower electronic states (159 atoms): 609 s on 32 vCPUs (AMD EPYC 9755).", "r²SCAN relaxation of the perfect supercell, and band edges in the primitive cell, in our DFT code (160 atoms): 12 s on one H200."]}